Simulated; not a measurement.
{"formula": "CaMnPd6", "space_group": "P4/mmm", "property": "orbital make-up of the electronic states", "method": {"name": "r²SCAN, with Löwdin's projections of the states", "program": "our DFT code", "known_error": "In our tests on 61 crystals, our DFT code and VASP agreed within 0.05 eV on a centre and 1 point on a share nine times in ten, but another choice of orbitals often changes a share by 10 to 60% of itself, and typically moves a centre by 0.1 eV, or by 0.3 for an early metal's d and 0.7 for a metal's p."}, "notes": ["Our DFT code projects the states on free atoms' orbitals, made orthogonal by Löwdin's method, and our own script averages over energy, so counts and shares are approximate.", "A shell's centre is the mean energy of the middle 80% of its filled states, over all its element's atoms, and its marks are the means around their 10% and 90% points. Its count includes its share of the bonds, so a formally empty shell has one too.", "Energies are from the Fermi level, and states are counted down to −12 eV. A shell may have gaps between its marks, so its centre is a mean and needn't be a level. Weight in a distant band can pull a mark far out, and the centre too.", "Densities of states are of both spins, and are converged to about 5%, except beside narrow peaks and in dips. Those at the Fermi level are averaged over about 0.1 eV, so beside a steep edge they take in its tail.", "The rest of the states lies in shells that aren't named, such as most elements' outer s, or in no orbital, as between the atoms. Most metals' empty p shells aren't projected on, so their neighbours' counts and shares take in part of that weight.", "The empty d shell of Ca is projected on for the shares, and not for the counts.", "The d shell of Ca is wide enough to take in part of the neighbours' states, so its weight at the Fermi level can be too high.", "The remaining notes are on the crystal's structure and ground state.", "r²SCAN can give a metal moments that are too large, or that the real one lacks, and can choose the wrong order."], "structure": {"cell": {"a": 4.001, "c": 7.998}, "sites": [["Ca", "1a", 0, 0, 0], ["Mn", "1b", 0, 0, 0.5], ["Pd", "1c", 0.5, 0.5, 0], ["Pd", "1d", 0.5, 0.5, 0.5], ["Pd", "4i", 0, 0.5, 0.2661]], "relaxed_in": "r²SCAN", "starting_structure": "a calculated one from the Alexandria database"}, "values": {"filled_shells": {"Mn 3d": {"electrons_per_atom": 5.4, "centre_eV": -2.96, "lower_mark_eV": -4.6, "upper_mark_eV": -1.1}, "Pd 4d": {"electrons_per_atom": 9.4, "centre_eV": -2.45, "lower_mark_eV": -4.2, "upper_mark_eV": -0.8}}, "states_at_the_fermi_level_per_eV_per_atom": 0.77, "mean_states_per_eV_per_atom_in_ranges_from_the_fermi_level": {"−1.5 to 0 eV": 1.46, "−0.3 to 0 eV": 1.02, "0 to 0.3 eV": 0.55, "0 to 1.5 eV": 0.3}, "shares_at_the_fermi_level_percent": {"Pd 4d": 77, "Mn 3d": 3, "Ca 3d": 3, "the rest": 16}, "states_at_the_fermi_level_per_eV_per_atom_of_its_element": {"Ca 3d": 0.2, "Mn 3d": 0.21, "Pd 4d": 0.8}}, "ground_state": {"method": "r²SCAN", "program": "our DFT code", "energy_above_hull_meV_per_atom": 40, "magnetic_order": "antiferromagnetic"}, "notes_on_the_results": {"notes": ["Within 1.5 eV of the Fermi level the density of states, per eV and atom and averaged over about 0.1 eV, is highest (2.46) at −1.45 eV. Within 1.5 eV of the Fermi level it is lowest (0.15) at +1.40 eV."]}, "run_times": {"this_property": ["Our DFT code, r²SCAN single point with density of states, 2 runs (16 atoms, 243 k-points, 1,280-point k-mesh for the density of states, spin-polarised): 42 to 49 s each on 16 vCPUs (AMD EPYC).", "Of these, the runs added for the analysis of the shells (methods run: r²SCAN) used 11 vCPU-minutes.", "Of these, the runs added for the analysis of the Fermi level (methods run: r²SCAN) used 13 vCPU-minutes.", "A calculation may also rest on runs that weren't added for it."]}}